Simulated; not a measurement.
{"series": "Core levels after adsorption of SiH2(NHtBu)2 on hydroxylated SiO₂", "what_changes": "its form and face", "about": "These values are gathered from the members' own records, and the series may have further members that aren't given here. A pair of members is compared in the methods that have both. The methods disagree on it if two put it in opposite orders, each by more than any stated margin, and it's otherwise too close to tell if one is within that margin. Signs are counted likewise. A percentage is null where the mean size is within the margin. Agreement between methods doesn't show that they're right.", "quantities": [{"quantity": "Si 2p3/2 binding energy from the clean face's vacuum level, in eV", "methods_and_checks": ["Plane-wave PAW DFT in VASP 6.6.1, as the difference of total energies with and without a core hole, corrected on a surface for the hole's periodic images. Each functional takes the same structure, which r²SCAN+rVV10 in our DFT code relaxed, mostly from a learned potential's proposal. Each element's binding energies are tied to one measured line, so the functionals' agreement on their size shows little, and it's their changes between members that test them. The runs have a frozen core, and on our test molecules r²SCAN's 2p shifts of Al, Si, P and S were on average 6 to 7% larger than all-electron PySCF's, by up to 0.6 eV, and some metals' were off by as large a share or more. A small shift whose initial- and final-state parts nearly cancel can be off by a larger one. A member with unlike atoms of an element gives the sort that its note names. Unless the quantity names an element, that atom can be of another element from one member to the next, as the one that binds comes first. Outside metals each face has its own zero, its vacuum level, so a change of binding energy between faces includes that of their potentials, and spectra wouldn't show it as it stands. Members can differ in their site and coverage, and their own records have the known errors."], "members": [{"member": "α-cristobalite SiO₂(101) with 4.9 single silanols per nm²", "note": "2p3/2 of Si in SiH2(NHtBu)2 (which has no bond to the surface), bonded to 2 H and 2 N; its sort is unchecked against measurements", "r²SCAN": 106.86, "HSE06": 106.9, "PBEsol": 106.78}, {"member": "amorphous SiO₂ with 4.1 OH per nm²", "note": "2p3/2 of Si in SiH2(NHtBu)2 (which has no bond to the surface), bonded to 2 H and 2 N; its sort is unchecked against measurements", "r²SCAN": 106.42, "HSE06": 106.45, "PBEsol": 106.32}], "agreement": {"margin": 0.1, "all methods": {"on_each_member's_sign": {"agree": 2, "disagree": 0}, "on_each_pair's_order": {"agree": 1, "disagree": 0}}, "HSE06 against r²SCAN": {"on_each_member's_sign": {"agree": 2, "disagree": 0}, "on_each_pair's_order": {"agree": 1, "disagree": 0}, "mean_difference": 0.035, "mean_absolute_difference_as_percent_of_the_mean_size": 0.0, "mean_absolute_difference_in_changes_between_members_as_percent_of_their_mean_size": 2.3}, "PBEsol against r²SCAN": {"on_each_member's_sign": {"agree": 2, "disagree": 0}, "on_each_pair's_order": {"agree": 1, "disagree": 0}, "mean_difference": -0.09, "mean_absolute_difference_as_percent_of_the_mean_size": 0.1, "mean_absolute_difference_in_changes_between_members_as_percent_of_their_mean_size": 4.5}}}, {"quantity": "shift from free SiH2(NHtBu)2's Si bonded to 2 H and 2 N, in eV", "methods_and_checks": ["Plane-wave PAW DFT in VASP 6.6.1, as the difference of total energies with and without a core hole, corrected on a surface for the hole's periodic images. Each functional takes the same structure, which r²SCAN+rVV10 in our DFT code relaxed, mostly from a learned potential's proposal. Each element's binding energies are tied to one measured line, so the functionals' agreement on their size shows little, and it's their changes between members that test them. The runs have a frozen core, and on our test molecules r²SCAN's 2p shifts of Al, Si, P and S were on average 6 to 7% larger than all-electron PySCF's, by up to 0.6 eV, and some metals' were off by as large a share or more. A small shift whose initial- and final-state parts nearly cancel can be off by a larger one. A member with unlike atoms of an element gives the sort that its note names. Unless the quantity names an element, that atom can be of another element from one member to the next, as the one that binds comes first. Outside metals each face has its own zero, its vacuum level, so a change of binding energy between faces includes that of their potentials, and spectra wouldn't show it as it stands. Members can differ in their site and coverage, and their own records have the known errors."], "members": [{"member": "α-cristobalite SiO₂(101) with 4.9 single silanols per nm²", "note": "2p3/2 of Si in SiH2(NHtBu)2 (which has no bond to the surface), bonded to 2 H and 2 N; counted from free SiH2(NHtBu)2's Si bonded to 2 H and 2 N; its sort is unchecked against measurements", "r²SCAN": 0.59, "HSE06": 0.59, "PBEsol": 0.57}, {"member": "amorphous SiO₂ with 4.1 OH per nm²", "note": "2p3/2 of Si in SiH2(NHtBu)2 (which has no bond to the surface), bonded to 2 H and 2 N; counted from free SiH2(NHtBu)2's Si bonded to 2 H and 2 N; its sort is unchecked against measurements", "r²SCAN": 0.15, "HSE06": 0.14, "PBEsol": 0.11}], "agreement": {"margin": 0.1, "all methods": {"on_each_member's_sign": {"agree": 2, "disagree": 0}, "on_each_pair's_order": {"agree": 1, "disagree": 0}}, "HSE06 against r²SCAN": {"on_each_member's_sign": {"agree": 2, "disagree": 0}, "on_each_pair's_order": {"agree": 1, "disagree": 0}, "mean_difference": -0.005, "mean_absolute_difference_as_percent_of_the_mean_size": 1.4, "mean_absolute_difference_in_changes_between_members_as_percent_of_their_mean_size": 2.3}, "PBEsol against r²SCAN": {"on_each_member's_sign": {"agree": 2, "disagree": 0}, "on_each_pair's_order": {"agree": 1, "disagree": 0}, "mean_difference": -0.03, "mean_absolute_difference_as_percent_of_the_mean_size": 8.1, "mean_absolute_difference_in_changes_between_members_as_percent_of_their_mean_size": 4.5}}}, {"quantity": "N 1s binding energy from the clean face's vacuum level, in eV", "methods_and_checks": ["Plane-wave PAW DFT in VASP 6.6.1, as the difference of total energies with and without a core hole, corrected on a surface for the hole's periodic images. Each functional takes the same structure, which r²SCAN+rVV10 in our DFT code relaxed, mostly from a learned potential's proposal. Each element's binding energies are tied to one measured line, so the functionals' agreement on their size shows little, and it's their changes between members that test them. The runs have a frozen core, and on our test molecules r²SCAN's 2p shifts of Al, Si, P and S were on average 6 to 7% larger than all-electron PySCF's, by up to 0.6 eV, and some metals' were off by as large a share or more. A small shift whose initial- and final-state parts nearly cancel can be off by a larger one. A member with unlike atoms of an element gives the sort that its note names. Unless the quantity names an element, that atom can be of another element from one member to the next, as the one that binds comes first. Outside metals each face has its own zero, its vacuum level, so a change of binding energy between faces includes that of their potentials, and spectra wouldn't show it as it stands. Members can differ in their site and coverage, and their own records have the known errors."], "members": [{"member": "α-cristobalite SiO₂(101) with 4.9 single silanols per nm²", "note": "1s of N in SiH2(NHtBu)2 (which has no bond to the surface), bonded to H, C and Si; its sort is unchecked against measurements", "r²SCAN": 404.15, "HSE06": 404.19, "PBEsol": 404.24}, {"member": "amorphous SiO₂ with 4.1 OH per nm²", "note": "1s of N in SiH2(NHtBu)2 (which has no bond to the surface), bonded to H, C and Si; the mean of 1 at 403.41 and 1 at 403.95 in r²SCAN; its sort is unchecked against measurements", "r²SCAN": 403.68, "HSE06": 403.71, "PBEsol": 403.75}], "agreement": {"margin": 0.1, "all methods": {"on_each_member's_sign": {"agree": 2, "disagree": 0}, "on_each_pair's_order": {"agree": 1, "disagree": 0}}, "HSE06 against r²SCAN": {"on_each_member's_sign": {"agree": 2, "disagree": 0}, "on_each_pair's_order": {"agree": 1, "disagree": 0}, "mean_difference": 0.035, "mean_absolute_difference_as_percent_of_the_mean_size": 0.0, "mean_absolute_difference_in_changes_between_members_as_percent_of_their_mean_size": 2.1}, "PBEsol against r²SCAN": {"on_each_member's_sign": {"agree": 2, "disagree": 0}, "on_each_pair's_order": {"agree": 1, "disagree": 0}, "mean_difference": 0.08, "mean_absolute_difference_as_percent_of_the_mean_size": 0.0, "mean_absolute_difference_in_changes_between_members_as_percent_of_their_mean_size": 4.3}}}, {"quantity": "shift from free SiH2(NHtBu)2's N bonded to H, C and Si, in eV", "methods_and_checks": ["Plane-wave PAW DFT in VASP 6.6.1, as the difference of total energies with and without a core hole, corrected on a surface for the hole's periodic images. Each functional takes the same structure, which r²SCAN+rVV10 in our DFT code relaxed, mostly from a learned potential's proposal. Each element's binding energies are tied to one measured line, so the functionals' agreement on their size shows little, and it's their changes between members that test them. The runs have a frozen core, and on our test molecules r²SCAN's 2p shifts of Al, Si, P and S were on average 6 to 7% larger than all-electron PySCF's, by up to 0.6 eV, and some metals' were off by as large a share or more. A small shift whose initial- and final-state parts nearly cancel can be off by a larger one. A member with unlike atoms of an element gives the sort that its note names. Unless the quantity names an element, that atom can be of another element from one member to the next, as the one that binds comes first. Outside metals each face has its own zero, its vacuum level, so a change of binding energy between faces includes that of their potentials, and spectra wouldn't show it as it stands. Members can differ in their site and coverage, and their own records have the known errors."], "members": [{"member": "α-cristobalite SiO₂(101) with 4.9 single silanols per nm²", "note": "1s of N in SiH2(NHtBu)2 (which has no bond to the surface), bonded to H, C and Si; counted from free SiH2(NHtBu)2's N bonded to H, C and Si; its sort is unchecked against measurements", "r²SCAN": 0.59, "HSE06": 0.63, "PBEsol": 0.58}, {"member": "amorphous SiO₂ with 4.1 OH per nm²", "note": "1s of N in SiH2(NHtBu)2 (which has no bond to the surface), bonded to H, C and Si; the mean of 1 at -0.14 and 1 at 0.38 in r²SCAN; counted from free SiH2(NHtBu)2's N bonded to H, C and Si; its sort is unchecked against measurements", "r²SCAN": 0.12, "HSE06": 0.15, "PBEsol": 0.08}], "agreement": {"margin": 0.1, "all methods": {"on_each_member's_sign": {"agree": 1, "disagree": 0, "too_close_to_tell": 1}, "on_each_pair's_order": {"agree": 1, "disagree": 0}}, "HSE06 against r²SCAN": {"on_each_member's_sign": {"agree": 2, "disagree": 0}, "on_each_pair's_order": {"agree": 1, "disagree": 0}, "mean_difference": 0.035, "mean_absolute_difference_as_percent_of_the_mean_size": 9.9, "mean_absolute_difference_in_changes_between_members_as_percent_of_their_mean_size": 2.1}, "PBEsol against r²SCAN": {"on_each_member's_sign": {"agree": 1, "disagree": 0, "too_close_to_tell": 1}, "on_each_pair's_order": {"agree": 1, "disagree": 0}, "mean_difference": -0.025, "mean_absolute_difference_as_percent_of_the_mean_size": 7.0, "mean_absolute_difference_in_changes_between_members_as_percent_of_their_mean_size": 6.4}}}, {"quantity": "C 1s binding energy from the clean face's vacuum level, in eV", "methods_and_checks": ["Plane-wave PAW DFT in VASP 6.6.1, as the difference of total energies with and without a core hole, corrected on a surface for the hole's periodic images. Each functional takes the same structure, which r²SCAN+rVV10 in our DFT code relaxed, mostly from a learned potential's proposal. Each element's binding energies are tied to one measured line, so the functionals' agreement on their size shows little, and it's their changes between members that test them. The runs have a frozen core, and on our test molecules r²SCAN's 2p shifts of Al, Si, P and S were on average 6 to 7% larger than all-electron PySCF's, by up to 0.6 eV, and some metals' were off by as large a share or more. A small shift whose initial- and final-state parts nearly cancel can be off by a larger one. A member with unlike atoms of an element gives the sort that its note names. Unless the quantity names an element, that atom can be of another element from one member to the next, as the one that binds comes first. Outside metals each face has its own zero, its vacuum level, so a change of binding energy between faces includes that of their potentials, and spectra wouldn't show it as it stands. Members can differ in their site and coverage, and their own records have the known errors."], "members": [{"member": "α-cristobalite SiO₂(101) with 4.9 single silanols per nm²", "note": "1s of C in SiH2(NHtBu)2 (which has no bond to the surface), bonded to N and 3 C; its sort is unchecked against measurements", "r²SCAN": 291.78, "HSE06": 291.85, "PBEsol": 291.84}, {"member": "amorphous SiO₂ with 4.1 OH per nm²", "note": "1s of C in SiH2(NHtBu)2 (which has no bond to the surface), bonded to N and 3 C; its sort is unchecked against measurements", "r²SCAN": 291.05, "HSE06": 291.1, "PBEsol": 291.1}], "agreement": {"margin": 0.1, "all methods": {"on_each_member's_sign": {"agree": 2, "disagree": 0}, "on_each_pair's_order": {"agree": 1, "disagree": 0}}, "HSE06 against r²SCAN": {"on_each_member's_sign": {"agree": 2, "disagree": 0}, "on_each_pair's_order": {"agree": 1, "disagree": 0}, "mean_difference": 0.06, "mean_absolute_difference_as_percent_of_the_mean_size": 0.0, "mean_absolute_difference_in_changes_between_members_as_percent_of_their_mean_size": 2.7}, "PBEsol against r²SCAN": {"on_each_member's_sign": {"agree": 2, "disagree": 0}, "on_each_pair's_order": {"agree": 1, "disagree": 0}, "mean_difference": 0.055, "mean_absolute_difference_as_percent_of_the_mean_size": 0.0, "mean_absolute_difference_in_changes_between_members_as_percent_of_their_mean_size": 1.4}}}, {"quantity": "shift from free SiH2(NHtBu)2's C bonded to N and 3 C, in eV", "methods_and_checks": ["Plane-wave PAW DFT in VASP 6.6.1, as the difference of total energies with and without a core hole, corrected on a surface for the hole's periodic images. Each functional takes the same structure, which r²SCAN+rVV10 in our DFT code relaxed, mostly from a learned potential's proposal. Each element's binding energies are tied to one measured line, so the functionals' agreement on their size shows little, and it's their changes between members that test them. The runs have a frozen core, and on our test molecules r²SCAN's 2p shifts of Al, Si, P and S were on average 6 to 7% larger than all-electron PySCF's, by up to 0.6 eV, and some metals' were off by as large a share or more. A small shift whose initial- and final-state parts nearly cancel can be off by a larger one. A member with unlike atoms of an element gives the sort that its note names. Unless the quantity names an element, that atom can be of another element from one member to the next, as the one that binds comes first. Outside metals each face has its own zero, its vacuum level, so a change of binding energy between faces includes that of their potentials, and spectra wouldn't show it as it stands. Members can differ in their site and coverage, and their own records have the known errors."], "members": [{"member": "α-cristobalite SiO₂(101) with 4.9 single silanols per nm²", "note": "1s of C in SiH2(NHtBu)2 (which has no bond to the surface), bonded to N and 3 C; counted from free SiH2(NHtBu)2's C bonded to N and 3 C; its sort is unchecked against measurements", "r²SCAN": 0.37, "HSE06": 0.38, "PBEsol": 0.33}, {"member": "amorphous SiO₂ with 4.1 OH per nm²", "note": "1s of C in SiH2(NHtBu)2 (which has no bond to the surface), bonded to N and 3 C; counted from free SiH2(NHtBu)2's C bonded to N and 3 C; its sort is unchecked against measurements", "r²SCAN": -0.35, "HSE06": -0.36, "PBEsol": -0.41}], "agreement": {"margin": 0.1, "all methods": {"on_each_member's_sign": {"agree": 2, "disagree": 0}, "on_each_pair's_order": {"agree": 1, "disagree": 0}}, "HSE06 against r²SCAN": {"on_each_member's_sign": {"agree": 2, "disagree": 0}, "on_each_pair's_order": {"agree": 1, "disagree": 0}, "mean_difference": 0.0, "mean_absolute_difference_as_percent_of_the_mean_size": 2.8, "mean_absolute_difference_in_changes_between_members_as_percent_of_their_mean_size": 2.8}, "PBEsol against r²SCAN": {"on_each_member's_sign": {"agree": 2, "disagree": 0}, "on_each_pair's_order": {"agree": 1, "disagree": 0}, "mean_difference": -0.05, "mean_absolute_difference_as_percent_of_the_mean_size": 13.9, "mean_absolute_difference_in_changes_between_members_as_percent_of_their_mean_size": 2.8}}}, {"quantity": "shift from free SiH2(NHtBu)2's C bonded to 3 H and C, in eV", "methods_and_checks": ["Plane-wave PAW DFT in VASP 6.6.1, as the difference of total energies with and without a core hole, corrected on a surface for the hole's periodic images. Each functional takes the same structure, which r²SCAN+rVV10 in our DFT code relaxed, mostly from a learned potential's proposal. Each element's binding energies are tied to one measured line, so the functionals' agreement on their size shows little, and it's their changes between members that test them. The runs have a frozen core, and on our test molecules r²SCAN's 2p shifts of Al, Si, P and S were on average 6 to 7% larger than all-electron PySCF's, by up to 0.6 eV, and some metals' were off by as large a share or more. A small shift whose initial- and final-state parts nearly cancel can be off by a larger one. A member with unlike atoms of an element gives the sort that its note names. Unless the quantity names an element, that atom can be of another element from one member to the next, as the one that binds comes first. Outside metals each face has its own zero, its vacuum level, so a change of binding energy between faces includes that of their potentials, and spectra wouldn't show it as it stands. Members can differ in their site and coverage, and their own records have the known errors."], "members": [{"member": "α-cristobalite SiO₂(101) with 4.9 single silanols per nm²", "note": "1s of C in SiH2(NHtBu)2 (which has no bond to the surface), bonded to 3 H and C; counted from free SiH2(NHtBu)2's C bonded to 3 H and C; its sort is unchecked against measurements", "r²SCAN": 0.24, "HSE06": 0.24, "PBEsol": 0.22}, {"member": "amorphous SiO₂ with 4.1 OH per nm²", "note": "1s of C in SiH2(NHtBu)2 (which has no bond to the surface), bonded to 3 H and C; counted from free SiH2(NHtBu)2's C bonded to 3 H and C; its sort is unchecked against measurements", "r²SCAN": -0.28, "HSE06": -0.28, "PBEsol": -0.3}], "agreement": {"margin": 0.1, "all methods": {"on_each_member's_sign": {"agree": 2, "disagree": 0}, "on_each_pair's_order": {"agree": 1, "disagree": 0}}, "HSE06 against r²SCAN": {"on_each_member's_sign": {"agree": 2, "disagree": 0}, "on_each_pair's_order": {"agree": 1, "disagree": 0}, "mean_difference": 0.0, "mean_absolute_difference_as_percent_of_the_mean_size": 0.0, "mean_absolute_difference_in_changes_between_members_as_percent_of_their_mean_size": 0.0}, "PBEsol against r²SCAN": {"on_each_member's_sign": {"agree": 2, "disagree": 0}, "on_each_pair's_order": {"agree": 1, "disagree": 0}, "mean_difference": -0.02, "mean_absolute_difference_as_percent_of_the_mean_size": 7.7, "mean_absolute_difference_in_changes_between_members_as_percent_of_their_mean_size": 0.0}}}]}